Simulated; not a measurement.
{"formula": "LiFeGe2O6", "space_group": "C2/c", "property": "effective masses", "method": {"name": "r²SCAN+U without spin–orbit coupling or phonons, as the bare bands' conductivity masses, averaged over each edge's carriers at 300 K", "program": "The DFT code and BoltzTraP2 26.3.1"}, "notes": ["A carrier's mass is the harmonic mean over directions.", "The distance to the next band is the least at one k-point, among the states within 0.1 eV of the edge.", "The moments are held in their order, which a real crystal may have lost at 300 K. Another order, even of nearly the same energy, can halve or double a heavy mass.", "Values are capped at 50 mₑ. A heavier mass is only rough, and the interpolation's noise can make it far too light.", "These masses can depend strongly on the U, and with the same U two codes differed by a quarter in one of our tests. Real carriers in such a crystal may hop as small polarons, which are left out.", "The remaining notes are on the crystal's structure and ground state.", "In our tests on oxides, the gap in r²SCAN with a U missed measured ones by 0.5 eV on average, and was about as often too wide as too narrow.", "r²SCAN+U can choose the wrong magnetic order, or give one to a crystal that really has none."], "caution": "Some of these results are doubtful; see the notes after them.", "structure": {"cell": {"a": 10.215, "b": 8.601, "c": 5.544, "beta": 110.65}, "sites": [["Li", "4e", 0, 0.2249, 0.25], ["Fe", "4e", 0, 0.5951, 0.25], ["Ge", "8f", 0.2131, 0.093, 0.7458], ["O", "8f", 0.1033, 0.4084, 0.1463], ["O", "8f", 0.1413, 0.0296, 0.4217], ["O", "8f", 0.1439, 0.2773, 0.714]], "relaxed_in": "r²SCAN+U (U = 2.5 eV on Fe)", "starting_structure": "a calculated one from the Materials Project"}, "values": {"electron_mass_mₑ": 47, "electron_masses_by_direction_mₑ": {"at 26° from [101]": 24, "at 8° from [10−1]": "over 50", "along b": "over 50"}, "electron_density_of_states_mass_mₑ": 26, "effective_density_of_conduction_states_at_300_K_per_cm3": 3.4e+21, "distance_to_the_next_conduction_band_of_its_spin_eV": 0.0, "hole_mass_mₑ": 7.9, "hole_masses_by_direction_mₑ": {"at 22° from c": 5.6, "along b": 7.7, "at 11° from [101]": 14}, "hole_density_of_states_mass_mₑ": 10, "effective_density_of_valence_states_at_300_K_per_cm3": 8.5e+20, "distance_to_the_next_valence_band_of_its_spin_eV": 0.0}, "ground_state": {"method": "r²SCAN+U", "program": "dft", "energy_above_hull_meV_per_atom": 16, "magnetic_order": "antiferromagnetic"}, "notes_on_the_results": {"notes": ["Electrons: 24.3 mₑ at 26° from [101], 58 at 8° from [10−1] and 180 along b, with a harmonic mean of 46.8. Their density-of-states mass, with all bands and valleys, is 26.3 mₑ. At the edge's own wavevector, the next band of its spin lies 0.04 eV higher. Among the states within 0.1 eV of the edge, that vertical distance falls to zero.", "The magnetic cell is twice as large as the crystal's primitive cell. That folds the bands, so the next band can be the same one, brought from another wavevector.", "The remaining notes are on the crystal's structure and ground state.", "Another structure of this formula, a measured one (COD 9013617) in space group P2_1/c, lies 9 meV per atom below the crystal."], "on_the_method": {"known_error": "We have no test on magnets or on bands as narrow as its electrons' and holes', whose masses depend strongly on the functional and the U, and whose real carriers often hop as small polarons."}}, "run_times": {"this_property": ["r²SCAN+U single point with band energies, 6 runs (40 atoms, 90 k-points, spin-polarised): from 30 s (bands at 1 k-point) to 2.9 min (bands at 320 k-points) on 16 vCPUs (AMD EPYC), summing to 11 min.", "BoltzTraP2, band interpolation and Boltzmann transport (40 atoms, 26 bands, 517 irreducible k-points): 10 s on 4 vCPUs (AMD EPYC).", "Together these used 2.9 vCPU-hours."]}}